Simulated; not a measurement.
{"formula": "Ag2GaBSe4", "space_group": "I-4", "property": "point defect", "of": {"defect": "Sr on Ag's site", "site": ["Ag", "2c", 0, 0.5, 0.25]}, "method": {"name": "r²SCAN supercell at one k-point, searched from several starting structures in PBEsol, corrected for its size, and set against HSE06's band edges", "program": "VASP 6.6.1, with our DFT code for the band edges and the permittivity, and pydefect 0.10.1 for the correction", "known_error": "Twenty donors' levels were 0.15 eV from measured ones on average, but the seven deeper than 0.1 eV were 0.4 off and the worst 1.4; formation energies were 0.5 eV off for Schottky and Frenkel pairs, nearly all in halides, and a like calculation of neutral oxygen vacancies was 0.8 eV off."}, "notes": ["Charges from +1 to −1 were calculated, in a supercell of 48 atoms whose images lie 10.6 Å apart. There, at one mean-value k-point, away from Γ, VASP relaxed twelve defect structures with PBEsol, and then, with r²SCAN, the best at each charge that the defect held. A relaxation stops, often at its first step in the second functional, once it is predicted to gain under 4 meV more in the first or 8 meV in the second, and that gain is counted. One that runs out of steps may have up to 50 meV left. The size correction (after Kumagai and Oba) uses a static permittivity of 10.1 to 11.0 by axis. Of two sites it is on the one that is lowest at a charge of +1, by 0.58 eV in PBEsol. Its other charges were started only there, and on another site its levels may differ.", "Only the nearest neighbours are listed, so longer bonds may be left out.", "The remaining notes are on the crystal's structure and ground state.", "r²SCAN puts Cu's and Ag's filled d levels too high, so such a compound's gap is typically 0.6 to 1.1 eV too narrow, and can close."], "caution": "Some of these results are doubtful; see the notes after them.", "structure": {"cell": {"a": 5.883, "c": 10.154}, "sites": [["Ag", "2a", 0, 0, 0], ["Ag", "2c", 0, 0.5, 0.25], ["Ga", "2b", 0, 0, 0.5], ["B", "2d", 0, 0.5, 0.75], ["Se", "8g", 0.1935, 0.2786, 0.6366]], "relaxed_in": "r²SCAN", "starting_structure": "a calculated one from the Alexandria database"}, "values": {"stable_charges": null, "transition_levels": null, "formation_energy_with_fermi_level_at_valence_band_top_eV": null, "formation_energy_with_fermi_level_in_mid_gap_eV": null}, "ground_state": {"method": "r²SCAN", "program": "our DFT code", "energy_above_hull_meV_per_atom": 29, "magnetic_order": "none"}, "notes_on_the_results": {"notes": ["The band edges are HSE06's, by our DFT code, 1.9 eV apart. Aligned by the mean electrostatic potential, HSE06's valence-band top lies 0.39 eV below r²SCAN's, and its conduction-band bottom 0.23 eV above r²SCAN's, whose gap is 1.31 eV with the supercell's settings. Unless it is said below, a deep level stays put while those edges move, so its depth changes by that edge's shift.", "The defect's levels aren't settled, since at a charge of −1 the whole cell rearranged. Started from the same rearrangement, the perfect supercell gains nothing that matters in PBEsol, so the rearrangement is the defect's own, and reaches too far for this cell.", "The study goes on without counting those runs of the defect, so none of the numbers below is settled. That leaves no calculated state at a charge of −1, though one there may be stable. It may lie far lower, so any formation energy below may be far too high, and any charge beyond those that were calculated is a guess. As the Fermi level rises through the gap, the defect's charge goes from +1 to 0. (+1/0) lies 1.92 eV above the valence-band top and 0.01 eV below the conduction-band bottom.", "At a charge of +1, it has 4 Se at 2.91 to 2.99 Å, where Ag had 4 Se at 2.70 Å, and lies 0.5 Å off the site. At a charge of 0, with one unpaired electron and 64% of the atoms' spin on one Ga, two Se and one Ag, it has 5 Se at 2.92 to 3.25 Å and 1 Ag at 3.43 Å, where Ag had 4 Se at 2.70 Å, and lies 0.9 Å off the site, and one Ga atom has moved 1.7 Å off its site.", "Formation energy, not settled: 1.44 eV with the Fermi level in mid-gap (0.48 eV at the valence-band top and 2.40 eV at the conduction-band bottom), under the conditions of growth that favour the defect most, with chemical potentials, counted from the elements at 0 K, of −4.65 eV for Sr and −0.16 eV for Ag, in equilibrium with solid BSe from our own calculations, solid BSe₂ from the Materials Project, solid Ag₉GaSe₆ from the Materials Project, solid AgGaSe₂ from the Materials Project and solid SrSe from the Materials Project. These energies put the crystal 29 meV per atom above its competing phases of other formulas, which is within the functional's error, so it is taken as level with them, which narrows the chemical potentials' range or fixes them.", "At a charge of 0 and −1 at least one starting structure didn't settle, or rearranged the whole cell, and is left out. Not every starting structure settled in the search for a distortion that traps an electron at a charge of +1, so a lower state at a charge of 0 may have been missed. (+1/0) lies inside r²SCAN's own conduction band, and is in the gap only if it really stays put while that edge moves to HSE06's.", "These further numbers aren't settled. A state at a charge of −1 isn't counted, since the whole cell rearranged. If it is counted, then by r²SCAN's own states, at +1, 0 and −1, (+1/−1) lies 0.26 eV below the conduction-band bottom."]}, "run_times": {"this_property": ["Our DFT code, r²SCAN single point (8 atoms, 4×4×4 k-mesh): 5 s on 4 vCPUs (AMD EPYC 9R45).", "Our DFT code, HSE06 single point with band energies (8 atoms, 5×5×5 k-mesh, bands at 1 k-point): 82 s on 16 vCPUs (AMD EPYC).", "Our DFT code, r²SCAN single point with band energies (8 atoms, 5×5×5 k-mesh, bands at 4 k-points): 12 s on 4 vCPUs (AMD EPYC).", "Our DFT code, r²SCAN DFPT Γ-point phonons, permittivity and Born charges with their ground state (8 atoms, 128 k-points, 432-point k-mesh for the density and further k-points of its own for the field's response): 77 s on 16 vCPUs (AMD EPYC).", "pydefect, finite-size charge corrections, 17 runs: 2 to 4 s each on 4 vCPUs (AMD EPYC), summing to 49 s.", "Its runs, timed or not, include those on the perfect crystal, and any on an element, but not those behind its hull of competing phases."]}}